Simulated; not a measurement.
{"formula": "SrBi2O3(TeO3)", "space_group": "R3", "property": "refractive index and optical absorption", "method": {"name": "r²SCAN by independent particles, moved to HSE06's gap, without excitons, local fields, phonons or spin–orbit coupling", "program": "dft", "known_error": "In our tests on 54 crystals with direct gaps over 1.2 eV, it missed the refractive index measured below the gap by 3% on average, while Abbe numbers were about a quarter too high, and absorption near the edge was often only half the measured."}, "notes": ["Local fields, which are strong in a molecule or a molecular ion, would lower the index most along its bonds, and can halve the birefringence. If p, d or f levels of Bi and Te form a band edge, spin–orbit coupling mixes them, which can brighten a weak or forbidden transition, though not one that parity forbids.", "The onsets share the error of HSE06's gap. In our tests on 56 compounds of Tl, Pb or Bi, HSE06 without spin–orbit coupling missed the measured gap by 0.5 eV on average, and was usually too wide.", "Coordinates of k are in the reciprocal axes of the conventional cell.", "The remaining notes are on the crystal's structure and ground state.", "With spin–orbit coupling a gap in r²SCAN is usually too narrow, so it needn't be nearer the real one than the gap without."], "caution": "Some of these results are doubtful; see the notes after them.", "values": {"refractive_index_at_long_wavelengths": 2.17, "electronic_permittivity": 4.71, "refractive_index_at_589_nm": 2.26, "refractive_index_at_589_nm_by_polarisation": {"across c": 2.31, "along c": 2.16}, "birefringence_at_long_wavelengths": 0.13, "birefringence_at_589_nm": 0.148, "abbe_number": 17, "onset_of_direct_absorption_at_1_per_μm_eV": 4.06, "onset_above_band_gap_eV": 0.34, "onset_of_direct_absorption_at_10_per_μm_eV": 4.07, "direct_absorption_at_589_nm_per_μm": 0, "efficiency_of_an_ideal_solar_cell_0.5_μm_thick_by_direct_absorption_percent": 0.0}, "structure": {"cell": {"a": 6.226, "c": 15.644}, "sites": [["Sr", "3a", 0, 0, 0], ["Bi", "3a", 0, 0, 0.2135], ["Bi", "3a", 0, 0, 0.745], ["Te", "3a", 0, 0, 0.5321], ["O", "9b", 0.0258, 0.7615, 0.6013], ["O", "9b", 0.0917, 0.3713, 0.7925]], "relaxed_in": "r²SCAN", "starting_structure": "a calculated one from the Alexandria database"}, "ground_state": {"method": "r²SCAN", "program": "dft", "energy_above_hull_meV_per_atom": 106, "magnetic_order": "none"}, "notes_on_the_results": {"notes": ["Every transition is moved up by 0.67 eV, which makes the least direct gap 4.06 eV, as in HSE06. The band gap in HSE06 is 3.72 eV, and without phonons nothing is absorbed between the two.", "The transition across r²SCAN's least direct gap, at a point near k = (0.56, −0.36, 1.04), is weak: its Kane energy 2|p|²/m is 0.83 eV, as a mean over polarisations (1.2 across c and 0.06 along c). The first transition at that point whose mean Kane energy is 1 eV or more lies 0.57 eV higher. But absorption is strong just above that gap, so the transition across the least direct gap doesn't describe the edge.", "Up to 11 eV, the mean ε₂, smoothed by 0.1 eV, has peaks of 3.9 at 4.3 eV, 4.6 at 4.8 eV and 6.9 at 5.7 eV.", "Spin–orbit coupling, which is left out, narrows the least direct gap by 0.81 eV, and may move the onsets by as much. A solar cell's efficiency could be far from this one.", "The remaining notes are on the crystal's structure and ground state.", "Without spin–orbit coupling, a wide gap in r²SCAN of an oxide of Bi is typically within about 10% of the measured edge of absorption."]}, "run_times": {"this_property": ["HSE06 single point with band energies (10 atoms, 3×3×3 k-mesh, bands at 6 k-points): 19 s on 16 vCPUs (AMD EPYC).", "r²SCAN single point with independent-particle optics (10 atoms, 98 k-points, 87 bands, k·p interpolation between the k-points): 29 s on 4 vCPUs (AMD EPYC).", "r²SCAN single point with independent-particle optics (10 atoms, 98 k-points, 1 k-point for the optics, 23 empty bands): 14 s on 4 vCPUs (AMD EPYC).", "Together these used 7.9 vCPU-minutes."]}}